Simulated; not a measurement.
{"formula": "Ta3Ga2", "space_group": "P4/mbm", "property": "orbital make-up of the electronic states", "method": {"name": "r²SCAN, with Löwdin's projections of the states", "program": "our DFT code", "known_error": "In our tests on 61 crystals, our DFT code and VASP agreed within 0.05 eV on a centre and 1 point on a share nine times in ten, but another choice of orbitals often changes a share by 10 to 60% of itself, and typically moves a centre by 0.1 eV, or by 0.3 for an early metal's d and 0.7 for a metal's p."}, "notes": ["Our DFT code projects the states on free atoms' orbitals, made orthogonal by Löwdin's method, and our own script averages over energy, so counts and shares are approximate.", "A shell's centre is the mean energy of the middle 80% of its filled states, over all its element's atoms, and its marks are the means around their 10% and 90% points. Its count includes its share of the bonds, so a formally empty shell has one too.", "Energies are from the Fermi level, and states are counted down to −17 eV. A shell may have gaps between its marks, so its centre is a mean and needn't be a level. Weight in a distant band can pull a mark far out, and the centre too.", "Densities of states are of both spins, and are converged to about 5%, except beside narrow peaks and in dips. Those at the Fermi level are averaged over about 0.1 eV, so beside a steep edge they take in its tail.", "The rest of the states lies in shells that aren't named, such as most elements' outer s, or in no orbital, as between the atoms. Most metals' empty p shells aren't projected on, so their neighbours' counts and shares take in part of that weight.", "These states are calculated without spin–orbit coupling, which would split Ta 5d."], "values": {"filled_shells": {"Ta 5d": {"electrons_per_atom": 4.0, "centre_eV": -2.12, "lower_mark_eV": -5.5, "upper_mark_eV": -0.6}, "Ga 4s": {"electrons_per_atom": 1.0, "centre_eV": -7.59, "lower_mark_eV": -9.9, "upper_mark_eV": -3.9}, "Ga 4p": {"electrons_per_atom": 2.4, "centre_eV": -3.4, "lower_mark_eV": -7.3, "upper_mark_eV": -1.4}}, "states_at_the_fermi_level_per_eV_per_atom": 0.29, "mean_states_per_eV_per_atom_in_ranges_from_the_fermi_level": {"−1.5 to 0 eV": 0.7, "−0.3 to 0 eV": 0.34, "0 to 0.3 eV": 0.27, "0 to 1.5 eV": 0.35}, "shares_at_the_fermi_level_percent": {"Ta 5d": 87, "Ga 4p": 10, "Ga 4s": 1, "the rest": 3}, "states_at_the_fermi_level_per_eV_per_atom_of_its_element": {"Ta 5d": 0.43, "Ga 4s": 0.004, "Ga 4p": 0.07}}, "structure": {"cell": {"a": 6.854, "c": 3.495}, "sites": [["Ta", "2a", 0, 0, 0], ["Ta", "4h", 0.1753, 0.6753, 0.5], ["Ga", "4g", 0.3744, 0.8744, 0]], "relaxed_in": "r²SCAN", "starting_structure": "a calculated one from the Materials Project"}, "ground_state": {"method": "r²SCAN", "program": "our DFT code", "energy_above_hull_meV_per_atom": 0, "magnetic_order": "none"}, "notes_on_the_results": {"notes": ["Within 1.5 eV of the Fermi level the density of states, per eV and atom and averaged over about 0.1 eV, is highest (1.41) at −1.45 eV. It stays above half of that from −2.68 to −0.78 eV. Within 1.5 eV of the Fermi level it is lowest (0.24) at +0.30 eV."]}, "run_times": {"this_property": ["Our DFT code, r²SCAN single point with density of states (10 atoms, 250 k-points, 1,900-point k-mesh for the density of states): 9 s on 16 vCPUs (AMD EPYC)."]}}